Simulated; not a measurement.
{"formula": "NaErWMoO8", "space_group": "I-4", "property": "orbital make-up of the electronic states", "method": {"name": "r²SCAN, with Löwdin's projections of the states", "program": "our DFT code", "known_error": "In our tests on 61 crystals, our DFT code and VASP agreed within 0.05 eV on a centre and 1 point on a share nine times in ten, but another choice of orbitals often changes a share by 10 to 60% of itself, and typically moves a centre by 0.1 eV, or by 0.3 for an early metal's d and 0.7 for a metal's p."}, "notes": ["Our DFT code projects the states on free atoms' orbitals, made orthogonal by Löwdin's method, and our own script averages over energy, so counts and shares are approximate.", "A shell's centre is the mean energy of the middle 80% of its filled states, over all its element's atoms, and its marks are the means around their 10% and 90% points. Its count includes its share of the bonds, so a formally empty shell has one too.", "What a shell has below the lowest energy that is counted, as in the 2s bands of N, O and F, is left out, so its count can be short.", "Energies are from the valence-band top, and states are counted down to −12 eV. A shell may have gaps between its marks, so its centre is a mean and needn't be a level. Weight in a distant band can pull a mark far out, and the centre too.", "The shares of the highest filled and the lowest empty state are means over any states that are degenerate with them. Those within 0.3 eV can differ, since a flatter band nearby can outweigh that state.", "The rest of the states lies in shells that aren't named, such as most elements' outer s, or in no orbital, as between the atoms. Most metals' empty p shells aren't projected on, so their neighbours' counts and shares take in part of that weight.", "The d shell of Er is wide enough to take in part of the neighbours' states, so its weight in the filled states can be too high.", "These states are calculated without spin–orbit coupling, which would split W 5d.", "The remaining notes are on the crystal's structure and ground state.", "Er is calculated as trivalent, with its 4f electrons held in the core, so their moment and levels are left out. Its PAW file is pslibrary's, regenerated with an added f projector that was set by agreement with VASP.", "The gap in r²SCAN is usually too narrow, but the 4f levels that are left out, above all Pr's and Tb's, can really lie inside a wide gap, and make the real one narrower still.", "The ground state's values with spin–orbit coupling are our DFT code's without it, plus the changes that VASP finds in r²SCAN, since our DFT code can't add it with our PAW files that hold 4f electrons in the core."], "structure": {"cell": {"a": 5.162, "c": 11.149}, "sites": [["Na", "2a", 0, 0, 0], ["Er", "2c", 0, 0.5, 0.25], ["W", "2b", 0, 0, 0.5], ["Mo", "2d", 0, 0.5, 0.75], ["O", "8g", 0.1479, 0.2458, 0.4098], ["O", "8g", 0.166, 0.7438, 0.8322]], "relaxed_in": "r²SCAN", "starting_structure": "a calculated one from the Open Quantum Materials Database"}, "values": {"filled_shells": {"Er 5d": {"electrons_per_atom": 1.1, "centre_eV": -3.15, "lower_mark_eV": -4.7, "upper_mark_eV": -1.0}, "W 5d": {"electrons_per_atom": 3.1, "centre_eV": -3.83, "lower_mark_eV": -4.8, "upper_mark_eV": -2.4}, "Mo 4d": {"electrons_per_atom": 3.4, "centre_eV": -3.96, "lower_mark_eV": -4.8, "upper_mark_eV": -2.5}, "O 2p": {"electrons_per_atom": 4.8, "centre_eV": -2.18, "lower_mark_eV": -4.4, "upper_mark_eV": -0.4}}, "shares_within_0.3_eV_of_the_valence_band_top_percent": {"O 2p": 97, "Er 5d": 1, "the rest": 2}, "shares_within_0.3_eV_of_the_conduction_band_bottom_percent": {"Mo 4d": 56, "O 2p": 31, "Er 5d": 5, "W 5d": 3, "the rest": 6}, "shares_of_the_highest_filled_state_percent": {"O 2p": 98, "the rest": 1}, "shares_of_the_lowest_empty_state_percent": {"Mo 4d": 57, "O 2p": 23, "Er 5d": 8, "W 5d": 5, "the rest": 7}}, "ground_state": {"method": "r²SCAN", "program": "our DFT code", "energy_above_hull_meV_per_atom": 0, "magnetic_order_without_4f_moments": "none"}, "run_times": {"this_property": ["Our DFT code, r²SCAN single point with density of states (12 atoms, 6×6×6 k-mesh, 12×12×12 k-mesh for the density of states): 52 s on 16 vCPUs (Intel Xeon)."]}}